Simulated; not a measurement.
{"formula": "Ag2SnSe3", "space_group": "Imm2", "property": "surface energy and work function", "of": {"face": "(1 1 0)", "terminations": ["half a plane of Ag, with Se at 0.66 Å and Ag at 1.31 Å beneath it as cut", "half a plane of Ag, with Se at 0.67 Å and Sn at 1.34 Å beneath it as cut"]}, "method": {"name": "r²SCAN+rVV10 on a slab", "program": "dft", "known_error": "In our r²SCAN tests, work functions were 0.2 eV too low on average and up to 0.7 (37 faces of 16 crystals), and five elements' mean surface energies within 21% of measurement; compounds' are untested."}, "notes": ["The surface stress is rough: in our test on one face of a metal, it went from 0.8 to 1.9 N/m with the mesh and the thickness.", "The cut leaves half of one plane on each side, and a face that ends in a whole plane can have very different values.", "The cut breaks 7.3 Ag–Se (2.61 to 2.66 Å) and 2.4 Sn–Se (2.66 Å) bonds per nm², for the two new faces together.", "The slab's two sides differ, so its energy and stress are their means, and any pair of numbers is in the order of the terminations.", "The slab is bare and stoichiometric. A learned potential (PET-OMat) chose its cut and starting positions, from which r²SCAN+rVV10 relaxed it, with its middle held. A reconstruction may have been missed, and no other thickness was tried.", "The values leave out spin–orbit coupling.", "The remaining notes are on the crystal's structure and ground state.", "r²SCAN+rVV10 puts Cu's and Ag's filled d levels too high, so such a compound's gap is typically 0.6 to 1.1 eV too narrow, and can close."], "caution": "Some of these results are doubtful; see the notes after them.", "values": {"mean_surface_energy_J_per_m2": 0.5, "work_function_eV": [5.87, 5.58], "mean_tensile_surface_stress_averaged_over_directions_N_per_m": 0.3, "outer_atoms_move_out_from_slab_middle_A": [{"Ag": -1.42}, {"Ag": -1.51}]}, "structure": {"cell": {"a": 4.216, "b": 12.638, "c": 6.156}, "sites": [["Ag", "4d", 0, 0.3357, 0], ["Sn", "2a", 0, 0, 0.0338], ["Se", "2b", 0, 0.5, 0.2707], ["Se", "4d", 0, 0.1679, 0.2512]], "relaxed_in": "r²SCAN+rVV10", "starting_structure": "a calculated one from the Open Quantum Materials Database", "slab": {"atoms": 48, "thickness_A": 16.0, "surface_cell": {"a": 7.34, "b": 11.39, "gamma": 101.0}}}, "ground_state": {"method": "r²SCAN+rVV10", "program": "dft", "energy_above_hull_meV_per_atom": 34, "magnetic_order": "none"}, "notes_on_the_results": {"notes": ["Relaxing moves Ag atoms by up to 1.6 Å, so the values are of a face that has rearranged, and may no longer end as it was cut.", "Another cut of this face gives 0.43 J/m², as the mean of its two sides.", "Another cut of this face, which the learned potential puts about as low or lower, wasn't calculated to the end or failed a check.", "The remaining notes are on the crystal's structure and ground state.", "Another structure of this formula, one built by analogy in space group Cc, lies 16 meV per atom below the crystal."]}, "run_times": {"this_property": ["The learned potential PET-OMat, first guess at the structure, which DFT may not use (6 atoms): 10 s on 4 vCPUs (AMD EPYC).", "The learned potential PET-OMat, screening and relaxations of candidate slabs, 3 runs (at most 112 atoms): from 36 s (1 face) to 3.1 min (14 faces) on 16 vCPUs (AMD EPYC), summing to 4.8 min.", "r²SCAN+rVV10 relaxation in a fixed cell, 5 runs (cell with vacuum): from 49 s (18 atoms, 54 k-points, 5 steps) to 6.5 min (48 atoms, 20 k-points, 11 steps) on 16 vCPUs (AMD EPYC), summing to 17 min.", "r²SCAN+rVV10 single point, 10 runs: from 37 s (6 atoms, 1,287 k-points) to 3.0 min (48 atoms, 40 k-points, cell with vacuum) on 16 vCPUs, summing to 16 min.", "r²SCAN+rVV10 single point with band energies (24 atoms, 72 k-points, bands at 20 k-points, cell with vacuum): 2.7 min on 16 vCPUs (AMD EPYC).", "Together these used 11 vCPU-hours.", "These runs were for 5 cuts of its faces together."]}}